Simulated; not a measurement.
{"material": "amorphous SiO₂/largely crystalline HfO₂ with an oxide layer of 75% Ga and 25% Ba", "family": "dipole layers between amorphous silica and largely crystalline hafnia", "design": {"dopant": "Ga", "codopant": "Ba", "share": 25}, "added_cations_1e14_per_cm2": {"Ba": 1.81, "Ga": 5.44}, "method": "Learned potentials made this structure. NEP89 quenched the two films, and PET-MAD relaxed them, and then, with every mass set to 25 u, melted the middle of the stack at 5000 K, held it at 3200 K for 4.5 ps, cooled it to 1400 K in 9 ps and then to 100 K, and relaxed it. r²SCAN at 500 eV (PAW, Γ point, dipole correction) then relaxed it for up to 12 steps, towards 0.12 eV/Å. Atoms tagged 0 stayed where the potentials put them, and those tagged 2 moved as one body. The undoped stacks' and crystalline oxides' values were calculated beforehand in the DFT code, with the same PAW files. A threshold shift is the vacuum step of a blank, which is the same stack with a layer of HfO₂, less this stack's.", "check_against_measurements": "This method missed its check: for six elements, differences between mean shifts were 0.32 V off, where 0.25 was allowed and predicting no change gives 0.44. That supports a large change's direction, and not its size. The other quantities are unchecked. No measured shift was compared for Ba. No measured shift was compared for Ga.", "limits": "There is no silicon channel, gate metal or fixed charge, and the layer was put at the interface by hand. The potentials have no explicit long-range electrostatics. PET-MAD's energies favour large dipoles more than r²SCAN's do, so it probably exaggerates differences between layers. The slab's free faces can set its gap. The melt's height is fixed by an assumed volume for each oxide, which the added thickness mostly repeats.", "note": "This is one small glass. Its step scatters from glass to glass by 0.6 to 1.2 V, depending on the layer, so only the mean of many is a prediction. A state's shares are as the DFT code divides it among the atoms, and another division would give other shares.", "zero_of_the_shifts": "The blank only adds HfO₂ to HfO₂, which should shift nothing, yet its vacuum step lies 0.26 ± 0.05 V from that of the stack with no layer, for an unknown cause. So the zero of these shifts is unsure by about that much, and those from the blank were mostly more negative than the measured ones.", "threshold_shift_of_all_cells_V": {"mean": -0.39, "standard_error": 0.079, "cells": 128, "mean_from_the_stack_with_no_layer": -0.126}, "r2SCAN": {"vacuum_step_hafnia_less_silica_eV": 0.26, "slab_gap_eV": 3.246, "highest_filled_state_shares": {"O": 0.95, "Si": 0.0, "Hf": 0.05, "Ga": 0.0, "Ba": 0.0}, "lowest_empty_state_shares": {"O": 0.56, "Si": 0.38, "Hf": 0.0, "Ga": 0.05, "Ba": 0.01}, "threshold_shift_V": -1.21, "largest_force_left_eV_per_angstrom": 0.031, "dopants": {"Ba": {"effective_coordination_number": 5.89, "oxygen_bond_angstrom": 2.801, "share_of_its_oxygens_on_Si": 0.58, "share_of_its_oxygens_on_Hf": 0.42}, "Ga": {"effective_coordination_number": 3.89, "oxygen_bond_angstrom": 1.848, "share_of_its_oxygens_on_Si": 0.41, "share_of_its_oxygens_on_Hf": 0.47}}, "Si_O_Si_bridges": 42, "oxygens_on_one_Si": 11, "O_O_bonds": 0}, "structure_from_the_learned_potentials": {"cell_angstrom": [10.5, 10.5, 29.0], "elements": "O O O O Si O O Si O O O Si O O Si O O Si O O O O O O O O O O Si O Si O Si O O Si O Si O O O O Si O Si O O Si O O Si Si Si O O Si O O O O O Si Si O Si Si O Si Si Si O O O O O O O O O O Hf Hf Hf Hf Hf O Hf O O Hf Hf O O O O O O O O Hf O O O Hf Hf O Hf O O Hf Hf O Hf O O Hf O O O O O O Hf O O Hf Hf Hf O O Hf Hf Hf O Hf O O O O O O O O O O O O Ga O Ga Ga Ga O Ga O Ba O O O O Ga Ba O", "tags": "0100001010110000100011001011011001110111011010101010100011111110001101102121212122212111221212222211221212211112222121111221121121112222111112211111111111111111111", "positions_angstrom": [[1.927, 1.31, 7.763], [4.385, 0.779, 14.735], [3.949, 4.829, 5.992], [0.362, 1.265, 5.642], [1.901, 1.433, 6.13], [4.692, 8.739, 5.508], [3.612, 7.082, 12.283], [2.369, 4.428, 6.122], [7.36, 3.979, 10.694], [0.579, 6.617, 7.565], [2.809, 9.627, 11.672], [6.033, 6.96, 10.472], [9.398, 4.539, 7.343], [5.057, 4.369, 8.192], [8.849, 8.543, 6.187], [2.846, 0.21, 5.615], [0.892, 0.565, 12.911], [0.757, 1.27, 8.879], [10.086, 7.746, 5.466], [2.122, 8.178, 5.986], [7.674, 1.413, 10.403], [2.959, 9.783, 16.233], [7.41, 8.107, 5.554], [7.438, 3.297, 8.568], [4.948, 2.951, 10.372], [5.612, 6.641, 6.801], [4.959, 8.016, 9.792], [1.702, 7.44, 10.534], [5.364, 5.053, 6.761], [0.24, 5.877, 12.053], [3.614, 5.633, 13.063], [6.166, 9.104, 7.626], [8.04, 3.655, 7.091], [2.207, 5.635, 13.929], [0.172, 5.289, 9.653], [8.411, 8.081, 9.319], [9.86, 1.13, 8.075], [8.332, 2.836, 9.979], [3.15, 1.706, 11.862], [9.939, 2.716, 9.834], [2.357, 2.89, 5.568], [7.812, 9.4, 10.069], [4.419, 10.473, 16.143], [6.804, 4.389, 6.28], [0.863, 6.414, 13.458], [1.598, 4.3, 7.577], [5.361, 2.698, 13.003], [5.981, 8.136, 6.318], [6.434, 10.413, 12.159], [1.528, 5.65, 5.367], [4.209, 2.937, 11.809], [9.491, 1.085, 6.487], [5.885, 4.133, 9.706], [8.904, 10.156, 6.036], [3.611, 9.394, 7.814], [0.962, 7.053, 6.048], [6.624, 7.267, 11.957], [9.656, 7.673, 10.3], [7.295, 6.921, 9.418], [1.289, 0.649, 10.222], [5.363, 5.507, 10.433], [6.782, 0.089, 10.561], [2.412, 8.088, 11.854], [8.875, 8.168, 7.761], [4.966, 9.235, 8.704], [0.256, 5.11, 8.081], [1.279, 7.976, 13.076], [0.32, 6.577, 10.594], [3.306, 9.262, 6.214], [1.975, 0.557, 11.763], [5.44, 0.024, 9.619], [8.444, 2.309, 6.267], [2.515, 6.592, 23.571], [2.594, 0.191, 19.822], [2.511, 1.343, 23.574], [2.466, 7.915, 19.658], [6.012, 9.032, 23.63], [9.651, 2.787, 19.574], [4.26, 1.382, 21.62], [4.05, 5.562, 18.039], [9.513, 5.221, 22.1], [4.263, 2.635, 23.204], [0.764, 7.884, 23.201], [9.746, 4.173, 17.921], [7.762, 7.885, 23.201], [6.127, 8.077, 19.86], [0.67, 6.877, 19.467], [9.52, 0.242, 19.877], [7.762, 1.385, 21.619], [0.763, 2.634, 23.202], [0.811, 1.622, 19.481], [2.513, 9.032, 23.633], [7.133, 1.58, 14.622], [0.764, 4.106, 21.813], [0.759, 1.383, 21.618], [2.513, 3.784, 23.631], [9.512, 6.589, 23.572], [7.76, 6.634, 21.617], [7.657, 4.772, 13.983], [2.426, 9.378, 18.218], [6.011, 6.591, 23.572], [9.513, 3.78, 23.625], [4.34, 8.484, 18.138], [2.515, 10.471, 22.105], [9.58, 9.55, 18.194], [6.012, 1.342, 23.574], [6.013, 5.221, 22.101], [0.888, 5.489, 18.021], [9.431, 8.041, 19.631], [7.693, 6.808, 19.502], [4.253, 1.688, 19.485], [7.762, 9.358, 21.814], [6.013, 10.471, 22.104], [9.513, 9.029, 23.625], [6.013, 3.783, 23.628], [7.782, 1.935, 19.51], [4.261, 6.632, 21.615], [9.189, 10.141, 15.906], [0.999, 2.947, 17.844], [4.529, 0.534, 17.735], [6.014, 5.473, 20.005], [4.262, 4.105, 21.814], [4.262, 7.883, 23.202], [7.789, 8.443, 17.772], [7.681, 0.602, 17.935], [7.763, 2.635, 23.202], [6.054, 9.514, 18.42], [5.802, 4.27, 18.026], [4.263, 9.356, 21.815], [2.489, 5.483, 20.069], [2.51, 4.25, 18.502], [4.322, 6.902, 19.504], [9.514, 10.47, 22.102], [0.767, 9.357, 21.815], [2.513, 5.22, 22.101], [7.762, 4.107, 21.813], [5.971, 9.823, 16.177], [7.336, 7.502, 14.755], [5.967, 0.287, 19.963], [6.567, 6.233, 17.79], [5.945, 2.801, 19.634], [9.513, 1.338, 23.574], [0.762, 6.632, 21.617], [2.498, 2.75, 19.928], [4.063, 3.058, 17.974], [9.404, 5.5, 19.791], [0.778, 0.306, 17.911], [7.539, 7.057, 16.488], [10.148, 6.446, 14.469], [9.155, 5.027, 15.121], [5.737, 0.911, 13.513], [6.611, 6.336, 13.536], [7.787, 3.538, 18.155], [6.432, 3.449, 14.503], [9.82, 3.532, 15.883], [9.149, 9.078, 13.423], [4.995, 5.525, 13.873], [3.445, 4.322, 12.119], [8.908, 5.847, 16.783], [0.702, 8.318, 17.892], [7.566, 0.464, 16.059], [0.953, 1.447, 15.468], [5.89, 3.824, 16.124]]}, "structure_after_r2SCAN": {"cell_angstrom": [10.5, 10.5, 29.0], "elements": "O O O O Si O O Si O O O Si O O Si O O Si O O O O O O O O O O Si O Si O Si O O Si O Si O O O O Si O Si O O Si O O Si Si Si O O Si O O O O O Si Si O Si Si O Si Si Si O O O O O O O O O O Hf Hf Hf Hf Hf O Hf O O Hf Hf O O O O O O O O Hf O O O Hf Hf O Hf O O Hf Hf O Hf O O Hf O O O O O O Hf O O Hf Hf Hf O O Hf Hf Hf O Hf O O O O O O O O O O O O Ga O Ga Ga Ga O Ga O Ba O O O O Ga Ba O", "tags": "0100001010110000100011001011011001110111011010101010100011111110001101102121212122212111221212222211221212211112222121111221121121112222111112211111111111111111111", "positions_angstrom": [[1.927, 1.31, 7.763], [4.107, 0.753, 14.468], [3.949, 4.829, 5.992], [0.362, 1.265, 5.642], [1.901, 1.433, 6.13], [4.692, 8.739, 5.508], [3.527, 7.049, 12.19], [2.369, 4.428, 6.122], [7.272, 3.908, 10.706], [0.579, 6.617, 7.565], [2.769, 9.61, 11.65], [5.985, 6.935, 10.387], [9.398, 4.539, 7.343], [5.057, 4.369, 8.192], [8.849, 8.543, 6.187], [2.846, 0.21, 5.615], [0.75, 0.5, 12.81], [0.757, 1.27, 8.879], [10.086, 7.746, 5.466], [2.122, 8.178, 5.986], [7.656, 1.368, 10.349], [2.636, 9.763, 15.947], [7.41, 8.107, 5.554], [7.438, 3.297, 8.568], [4.821, 2.936, 10.286], [5.612, 6.641, 6.801], [4.906, 7.986, 9.732], [1.608, 7.471, 10.487], [5.364, 5.053, 6.761], [0.22, 5.845, 12.037], [3.507, 5.607, 12.975], [6.166, 9.104, 7.626], [8.04, 3.655, 7.091], [2.148, 5.637, 13.906], [0.164, 5.264, 9.646], [8.357, 8.04, 9.298], [9.86, 1.13, 8.075], [8.292, 2.811, 9.98], [3.011, 1.699, 11.768], [9.901, 2.705, 9.852], [2.357, 2.89, 5.568], [7.763, 9.357, 10.044], [4.1, 10.443, 15.875], [6.804, 4.389, 6.28], [0.803, 6.42, 13.45], [1.598, 4.3, 7.577], [5.224, 2.69, 12.858], [5.981, 8.136, 6.318], [6.378, 10.387, 12.11], [1.528, 5.65, 5.367], [4.058, 2.931, 11.713], [9.491, 1.085, 6.487], [5.826, 4.096, 9.712], [8.904, 10.156, 6.036], [3.611, 9.394, 7.814], [0.962, 7.053, 6.048], [6.594, 7.293, 11.833], [9.558, 7.593, 10.304], [7.228, 6.886, 9.308], [1.24, 0.564, 10.178], [5.322, 5.483, 10.421], [6.754, 0.061, 10.538], [2.339, 8.081, 11.817], [8.875, 8.168, 7.761], [4.966, 9.235, 8.704], [0.256, 5.11, 8.081], [1.221, 7.967, 13.039], [0.271, 6.553, 10.591], [3.306, 9.262, 6.214], [1.891, 0.509, 11.727], [5.414, 0.024, 9.598], [8.444, 2.309, 6.267], [2.152, 6.583, 23.295], [2.25, 0.182, 19.54], [2.148, 1.333, 23.298], [2.114, 7.915, 19.382], [5.65, 9.023, 23.353], [9.302, 2.762, 19.34], [3.897, 1.373, 21.343], [3.702, 5.545, 17.773], [9.15, 5.212, 21.823], [3.9, 2.626, 22.927], [0.401, 7.875, 22.925], [9.396, 4.145, 17.727], [7.399, 7.876, 22.925], [5.779, 8.063, 19.594], [0.332, 6.86, 19.193], [9.175, 0.226, 19.607], [7.399, 1.376, 21.342], [0.4, 2.625, 22.926], [0.47, 1.601, 19.23], [2.151, 9.023, 23.357], [6.94, 1.571, 14.463], [0.402, 4.097, 21.537], [0.396, 1.374, 21.341], [2.15, 3.774, 23.355], [9.149, 6.58, 23.295], [7.397, 6.625, 21.34], [7.528, 4.762, 13.777], [2.081, 9.358, 17.943], [5.648, 6.582, 23.295], [9.15, 3.771, 23.348], [3.996, 8.461, 17.862], [2.152, 10.462, 21.828], [9.252, 9.52, 17.945], [5.65, 1.333, 23.298], [5.65, 5.212, 21.824], [0.543, 5.466, 17.759], [9.088, 8.014, 19.364], [7.345, 6.788, 19.244], [3.9, 1.676, 19.217], [7.4, 9.348, 21.537], [5.65, 10.462, 21.827], [9.151, 9.02, 23.348], [5.651, 3.774, 23.352], [7.421, 1.924, 19.263], [3.898, 6.623, 21.338], [8.906, 10.097, 15.716], [0.651, 2.919, 17.614], [4.199, 0.514, 17.451], [5.655, 5.464, 19.726], [3.9, 4.096, 21.538], [3.9, 7.874, 22.925], [7.443, 8.441, 17.53], [7.325, 0.584, 17.698], [7.4, 2.626, 22.926], [5.703, 9.491, 18.168], [5.448, 4.248, 17.776], [3.9, 9.346, 21.538], [2.135, 5.488, 19.789], [2.164, 4.234, 18.244], [3.973, 6.888, 19.232], [9.152, 10.461, 21.825], [0.404, 9.348, 21.539], [2.15, 5.211, 21.825], [7.4, 4.098, 21.536], [5.653, 9.79, 15.904], [7.188, 7.513, 14.547], [5.6, 0.28, 19.691], [6.206, 6.22, 17.521], [5.58, 2.797, 19.377], [9.15, 1.329, 23.298], [0.399, 6.622, 21.341], [2.156, 2.748, 19.675], [3.706, 3.031, 17.686], [9.052, 5.476, 19.526], [0.447, 0.277, 17.657], [7.227, 7.047, 16.279], [10.055, 6.462, 14.414], [8.972, 5.066, 14.959], [5.552, 0.899, 13.382], [6.495, 6.315, 13.367], [7.439, 3.521, 17.921], [6.304, 3.446, 14.326], [9.512, 3.514, 15.68], [9.012, 9.035, 13.31], [4.909, 5.482, 13.722], [3.281, 4.312, 12.015], [8.595, 5.849, 16.598], [0.362, 8.285, 17.607], [7.272, 0.4, 15.858], [0.628, 1.455, 15.31], [5.61, 3.785, 15.884]]}, "run_times": ["melt and quench of 2 cells with the learned potential PET-MAD, 64 runs (163 atoms): 2,168 to 7,586 s each on 4 vCPUs (AMD EPYC, Intel Xeon).", "r²SCAN relaxation, 128 runs (163 atoms): 116 to 710 s each on 16 vCPUs (AMD EPYC, Intel Xeon).", "HSE06 single point, 4 runs (163 atoms): 454 to 679 s each on 16 vCPUs (AMD EPYC)."]}